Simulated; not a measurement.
{"formula": "Pm2O3", "space_group": "Ia-3", "property": "refractive index and optical absorption", "method": {"name": "r²SCAN by independent particles, moved to HSE06's gap, without excitons, local fields, phonons or spin–orbit coupling", "program": "our DFT code", "known_error": "We have no test with 4f electrons held in the core, and in our tests on 54 other crystals with direct gaps over 1.2 eV, it missed the refractive index measured below the gap by 3% on average."}, "notes": ["The 4f electrons of Pm are held in the core, so every transition from or to them is missing, and the real crystal can absorb light below these onsets.", "The remaining notes are on the crystal's structure and ground state.", "Pm is calculated as trivalent, with its 4f electrons held in the core, so their moment and levels are left out. Its PAW file is pslibrary's, regenerated with an added f projector that was set by agreement with VASP.", "The gap in r²SCAN is usually too narrow, but the 4f levels that are left out, above all Pr's and Tb's, can really lie inside a wide gap, and make the real one narrower still."], "values": {"refractive_index_at_long_wavelengths": 1.94, "electronic_permittivity": 3.76, "refractive_index_at_589_nm": 1.98, "abbe_number": 38, "onset_of_direct_absorption_at_1_per_μm_eV": 5.25, "onset_above_band_gap_eV": 0.06, "onset_of_direct_absorption_at_10_per_μm_eV": 5.85, "direct_absorption_at_589_nm_per_μm": 0, "efficiency_of_an_ideal_solar_cell_0.5_μm_thick_by_direct_absorption_percent": 0.0}, "structure": {"cell": {"a": 11.032}, "sites": [["Pm", "8a", 0, 0, 0], ["Pm", "24d", 0.2811, 0, 0.25], ["O", "48e", 0.1001, 0.1407, 0.6288]], "relaxed_in": "r²SCAN", "starting_structure": "a calculated one from the Materials Project"}, "ground_state": {"method": "r²SCAN", "program": "our DFT code", "energy_above_hull_meV_per_atom": 0, "magnetic_order_without_4f_moments": "none"}, "notes_on_the_results": {"notes": ["Every transition is moved up by 0.97 eV, which makes the least direct gap 5.23 eV, as in HSE06. The band gap in HSE06 is 5.19 eV, and without phonons nothing is absorbed between the two.", "The transition across r²SCAN's least direct gap, at Γ, is allowed: its Kane energy 2|p|²/m is 2.53 eV, as a mean over polarisations. That is summed over the 4 transitions within about 0.03 eV of the lowest.", "Up to 12 eV, the mean ε₂, smoothed by 0.1 eV, has peaks of 4.7 at 7.7 eV and 6.1 at 10.2 eV.", "The onsets share the error of HSE06's gap. In our tests on crystals other than halides to which it gave 4 to 6 eV, HSE06 missed 14 measured band gaps by 0.4 eV on average, nearly always too narrow, and 28 edges of absorption by as much, either way."]}, "run_times": {"this_property": ["Our DFT code, HSE06 single point with band energies (40 atoms, 2×2×2 k-mesh, bands at 3 k-points): 3.7 min on 16 vCPUs (AMD EPYC).", "Our DFT code, r²SCAN single point with independent-particle optics (40 atoms, 3×3×3 k-mesh, 215 empty bands, k·p interpolation between the k-points): 4.0 min on 16 vCPUs (AMD EPYC).", "Our DFT code, r²SCAN single point with independent-particle optics (40 atoms, 3×3×3 k-mesh, 1 k-point for the optics, 154 empty bands): 43 s on 4 vCPUs (AMD EPYC).", "Together these used 2.1 vCPU-hours."]}}